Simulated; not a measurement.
{"formula": "YPt9Sn2", "space_group": "P4/mmm", "property": "Bader charges", "method": {"name": "r²SCAN, with Bader's analysis of the density", "program": "our DFT code", "known_error": "In our tests on over 100 crystals, our DFT code's and VASP's mean charges of an element differed by 0.01 e in the median, and by about 0.3 e at most, in perchlorates, where our DFT code's match a calculation with all the electrons."}, "notes": ["Sites are numbered by element in the order of the structure's list, and are given only where an element's atoms differ by 0.05 e or more.", "A Bader charge is not an oxidation state: in a salt it's usually smaller, and in an alloy it also counts how the atoms share the space.", "Our own script averages the atoms' charges, and gives any maximum of the density on a bond between two like atoms of a non-metal or metalloid to those atoms.", "Electrons between the atoms, as in an electride, count as an atom's unless the density has a maximum there.", "The values leave out spin–orbit coupling."], "values": {"mean_charges_e": {"Y": 1.8, "Pt": -0.48, "Sn": 1.24}, "charges_of_unlike_sites_e": {"Pt1": -0.6, "Pt2": -0.41, "Pt3": -0.41, "Pt4": -0.51}, "mean_basin_volumes_Å3": {"Y": 12.0, "Pt": 17.8, "Sn": 13.6}}, "structure": {"cell": {"a": 4.053, "c": 12.121}, "sites": [["Y", "1a", 0, 0, 0], ["Pt", "1c", 0.5, 0.5, 0], ["Pt", "2e", 0, 0.5, 0.5], ["Pt", "2h", 0.5, 0.5, 0.337], ["Pt", "4i", 0, 0.5, 0.1719], ["Sn", "2g", 0, 0, 0.3341]], "relaxed_in": "r²SCAN", "starting_structure": "a calculated one from the Alexandria database"}, "ground_state": {"method": "r²SCAN", "program": "our DFT code", "energy_above_hull_meV_per_atom": 2, "magnetic_order": "none"}, "run_times": {"this_property": ["Our DFT code, r²SCAN single point with Bader charges (12 atoms, 432 k-points): 38 s on 4 vCPUs (AMD EPYC)."]}}